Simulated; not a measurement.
{"formula": "Sr2MnPt4Si3", "space_group": "P-4m2", "property": "altermagnetism and spin splitting", "method": {"name": "r²SCAN", "program": "dft", "known_error": "Its classing of a given order agreed with a second analysis for all 137 antiferromagnets in our tests, so it is as sure as the calculated order and structure."}, "notes": ["In the calculated order, spins are opposed in all of the Mn–Mn pairs at 4.33 Å and in none at 6.12 Å. The real crystal's pattern can be another.", "The values leave out spin–orbit coupling.", "The remaining notes are on the crystal's structure and ground state.", "r²SCAN can give a metal moments that are too large, or that the real one lacks, and can choose the wrong order."], "structure": {"cell": {"a": 4.327, "c": 9.981}, "sites": [["Sr", "2g", 0, 0.5, 0.2504], ["Mn", "1a", 0, 0, 0], ["Pt", "1c", 0.5, 0.5, 0.5], ["Pt", "1d", 0, 0, 0.5], ["Pt", "2g", 0, 0.5, 0.8666], ["Si", "1b", 0.5, 0.5, 0], ["Si", "2g", 0, 0.5, 0.6232]], "relaxed_in": "r²SCAN", "starting_structure": "a calculated one from the Alexandria database"}, "values": {"is_altermagnet": false, "largest_spin_moment_within_a_sphere_μB": 3.89}, "ground_state": {"method": "r²SCAN", "program": "dft", "energy_above_hull_meV_per_atom": 46, "magnetic_order": "antiferromagnetic"}, "notes_on_the_results": {"notes": ["It isn't an altermagnet, since a translation takes one spin's atoms to the other's, which makes the two spins' bands the same at every k-point. None of the orders that were searched is one."]}}